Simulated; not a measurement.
{"formula": "Ba3MnO5", "space_group": "I4/mcm", "property": "shifts of the vibrations at Γ with pressure", "method": {"name": "harmonic modes at Γ, from force constants by displacements in r²SCAN+U, in cells with 2% less and more volume, with the shape and atoms relaxed, in the same magnetic order", "program": "The DFT code, with our own scripts for the modes and their slopes", "known_error": "We haven't tested a magnet's slopes against measurement, but in 14 insulators without moments, half of 62 measured slopes, all under 10 cm⁻¹ per GPa, were met within 0.4."}, "notes": ["A Grüneisen parameter is −d ln ν/d ln V, and a slope is that times the frequency over the bulk modulus, both at zero pressure and 0 K.", "A line whose frequency is imaginary or zero is given no shift.", "Under 50 cm⁻¹ neither a Grüneisen parameter nor a slope counts as a value, since a small error in the forces can change them much.", "In our tests, two codes' Grüneisen parameters differed by up to 0.15 for lines above 170 cm⁻¹, and mostly by up to 0.4 for those from 90 to 150, and none under 90 was compared. For a line near 90 cm⁻¹ that pressure softens fast, they were −5.9 and −4.4.", "Polar modes are taken at their transverse frequencies.", "A negative frequency is an imaginary one.", "Wavevectors q are in the reciprocal axes of the conventional cell.", "The remaining notes are on the crystal's structure and ground state.", "In our tests on oxides, the gap in r²SCAN with a U missed measured ones by 0.5 eV on average, and was about as often too wide as too narrow.", "r²SCAN+U can choose the wrong magnetic order, or give one to a crystal that really has none."], "caution": "Some of these results are doubtful; see the notes after them.", "structure": {"cell": {"a": 7.225, "c": 11.944}, "sites": [["Ba", "4a", 0, 0, 0.25], ["Ba", "8h", 0.1776, 0.6776, 0], ["Mn", "4b", 0, 0.5, 0.25], ["O", "4c", 0, 0, 0], ["O", "16l", 0.1305, 0.6305, 0.3481]], "relaxed_in": "r²SCAN+U (U = 1.7 eV on Mn)", "starting_structure": "a calculated one from the Materials Project"}, "values": {"highest_mode_slope_cm-1_per_GPa": null, "highest_mode_gruneisen_parameter": null, "least_gruneisen_parameter_of_modes_from_50_cm-1": null, "modes": [{"frequency_cm-1": -93, "symmetry": "A2u", "allowed_in": "infrared", "gruneisen_parameter": null, "slope_cm-1_per_GPa": null, "kinetic_energy_and_motion": "O 57%, Ba 42%"}, {"frequency_cm-1": 31, "symmetry": "A2g", "allowed_in": "neither Raman nor infrared", "gruneisen_parameter": null, "slope_cm-1_per_GPa": null, "kinetic_energy_and_motion": "Ba 92%"}, {"frequency_cm-1": 50, "symmetry": "Eg", "allowed_in": "Raman", "gruneisen_parameter": null, "slope_cm-1_per_GPa": null, "kinetic_energy_and_motion": "Ba 97%"}, {"frequency_cm-1": 66, "symmetry": "Eu", "allowed_in": "infrared", "gruneisen_parameter": null, "slope_cm-1_per_GPa": null, "kinetic_energy_and_motion": "Ba 88%"}, {"frequency_cm-1": 76, "symmetry": "B1g", "allowed_in": "Raman", "gruneisen_parameter": null, "slope_cm-1_per_GPa": null, "kinetic_energy_and_motion": "Ba 100%"}, {"frequency_cm-1": 80, "symmetry": "Eg", "allowed_in": "Raman", "gruneisen_parameter": null, "slope_cm-1_per_GPa": null, "kinetic_energy_and_motion": "Ba 70%, Mn 20%"}, {"frequency_cm-1": 100, "symmetry": "B1u", "allowed_in": "neither Raman nor infrared", "gruneisen_parameter": null, "slope_cm-1_per_GPa": null, "kinetic_energy_and_motion": "Ba 100%"}, {"frequency_cm-1": 112, "symmetry": "A1u", "allowed_in": "neither Raman nor infrared", "gruneisen_parameter": null, "slope_cm-1_per_GPa": null, "kinetic_energy_and_motion": "O 100%"}, {"frequency_cm-1": 114, "symmetry": "A1g", "allowed_in": "Raman", "gruneisen_parameter": null, "slope_cm-1_per_GPa": null, "kinetic_energy_and_motion": "Ba 100%"}, {"frequency_cm-1": 120, "symmetry": "Eu", "allowed_in": "infrared", "gruneisen_parameter": null, "slope_cm-1_per_GPa": null, "kinetic_energy_and_motion": "Ba 70%, O 18%"}, {"frequency_cm-1": 121, "symmetry": "A2g", "allowed_in": "neither Raman nor infrared", "gruneisen_parameter": null, "slope_cm-1_per_GPa": null, "kinetic_energy_and_motion": "O 66%, Ba 34%; turns MnO₄ groups"}, {"frequency_cm-1": 127, "symmetry": "B2u", "allowed_in": "neither Raman nor infrared", "gruneisen_parameter": null, "slope_cm-1_per_GPa": null, "kinetic_energy_and_motion": "O 100%; turns MnO₄ groups"}, {"frequency_cm-1": 128, "symmetry": "B2g", "allowed_in": "Raman", "gruneisen_parameter": null, "slope_cm-1_per_GPa": null, "kinetic_energy_and_motion": "Ba 64%, Mn 19%, O 17%"}, {"frequency_cm-1": 134, "symmetry": "Eu", "allowed_in": "infrared", "gruneisen_parameter": null, "slope_cm-1_per_GPa": null, "kinetic_energy_and_motion": "O 58%, Ba 30%"}, {"frequency_cm-1": 136, "symmetry": "Eg", "allowed_in": "Raman", "gruneisen_parameter": null, "slope_cm-1_per_GPa": null, "kinetic_energy_and_motion": "O 58%, Ba 24%, Mn 17%; shifts MnO₄ groups"}, {"frequency_cm-1": 140, "symmetry": "Eu", "allowed_in": "infrared", "gruneisen_parameter": null, "slope_cm-1_per_GPa": null, "kinetic_energy_and_motion": "O 69%, Ba 30%; turns MnO₄ groups"}, {"frequency_cm-1": 144, "symmetry": "A2u", "allowed_in": "infrared", "gruneisen_parameter": null, "slope_cm-1_per_GPa": null, "kinetic_energy_and_motion": "O 52%, Ba 37%"}, {"frequency_cm-1": 174, "symmetry": "Eg", "allowed_in": "Raman", "gruneisen_parameter": null, "slope_cm-1_per_GPa": null, "kinetic_energy_and_motion": "O 84%, Mn 15%; turns MnO₄ groups"}, {"frequency_cm-1": 175, "symmetry": "A2u", "allowed_in": "infrared", "gruneisen_parameter": null, "slope_cm-1_per_GPa": null, "kinetic_energy_and_motion": "Ba 46%, O 35%, Mn 19%"}, {"frequency_cm-1": 180, "symmetry": "A2g", "allowed_in": "neither Raman nor infrared", "gruneisen_parameter": null, "slope_cm-1_per_GPa": null, "kinetic_energy_and_motion": "Ba 74%, O 26%"}, {"frequency_cm-1": 193, "symmetry": "B2g", "allowed_in": "Raman", "gruneisen_parameter": null, "slope_cm-1_per_GPa": null, "kinetic_energy_and_motion": "O 37%, Ba 36%, Mn 28%; shifts MnO₄ groups"}, {"frequency_cm-1": 217, "symmetry": "B1g", "allowed_in": "Raman", "gruneisen_parameter": null, "slope_cm-1_per_GPa": null, "kinetic_energy_and_motion": "O 100%; bends MnO₄ groups"}, {"frequency_cm-1": 230, "symmetry": "Eu", "allowed_in": "infrared", "gruneisen_parameter": null, "slope_cm-1_per_GPa": null, "kinetic_energy_and_motion": "O 60%, Mn 36%; bends MnO₄ groups"}, {"frequency_cm-1": 250, "symmetry": "Eg", "allowed_in": "Raman", "gruneisen_parameter": null, "slope_cm-1_per_GPa": null, "kinetic_energy_and_motion": "O 71%, Mn 21%; bends MnO₄ groups"}, {"frequency_cm-1": 251, "symmetry": "Eu", "allowed_in": "infrared", "gruneisen_parameter": null, "slope_cm-1_per_GPa": null, "kinetic_energy_and_motion": "O 98%"}, {"frequency_cm-1": 306, "symmetry": "A1u", "allowed_in": "neither Raman nor infrared", "gruneisen_parameter": null, "slope_cm-1_per_GPa": null, "kinetic_energy_and_motion": "O 100%; bends MnO₄ groups"}, {"frequency_cm-1": 314, "symmetry": "B1u", "allowed_in": "neither Raman nor infrared", "gruneisen_parameter": null, "slope_cm-1_per_GPa": null, "kinetic_energy_and_motion": "O 100%; bends MnO₄ groups"}, {"frequency_cm-1": 359, "symmetry": "Eu", "allowed_in": "infrared", "gruneisen_parameter": null, "slope_cm-1_per_GPa": null, "kinetic_energy_and_motion": "O 91%"}, {"frequency_cm-1": 366, "symmetry": "A2u", "allowed_in": "infrared", "gruneisen_parameter": null, "slope_cm-1_per_GPa": null, "kinetic_energy_and_motion": "O 77%, Mn 23%; bends MnO₄ groups"}, {"frequency_cm-1": 368, "symmetry": "A1g", "allowed_in": "Raman", "gruneisen_parameter": null, "slope_cm-1_per_GPa": null, "kinetic_energy_and_motion": "O 100%; bends MnO₄ groups"}, {"frequency_cm-1": 404, "symmetry": "B2g", "allowed_in": "Raman", "gruneisen_parameter": null, "slope_cm-1_per_GPa": null, "kinetic_energy_and_motion": "O 81%, Mn 18%; bends MnO₄ groups"}, {"frequency_cm-1": 598, "symmetry": "Eg", "allowed_in": "Raman", "gruneisen_parameter": null, "slope_cm-1_per_GPa": null, "kinetic_energy_and_motion": "O 72%, Mn 27%; stretches Mn–O antisymmetrically"}, {"frequency_cm-1": 615, "symmetry": "Eu", "allowed_in": "infrared", "gruneisen_parameter": null, "slope_cm-1_per_GPa": null, "kinetic_energy_and_motion": "O 78%, Mn 22%; stretches Mn–O antisymmetrically"}, {"frequency_cm-1": 718, "symmetry": "A1g", "allowed_in": "Raman", "gruneisen_parameter": null, "slope_cm-1_per_GPa": null, "kinetic_energy_and_motion": "O 100%; stretches Mn–O symmetrically"}, {"frequency_cm-1": 718, "symmetry": "B1u", "allowed_in": "neither Raman nor infrared", "gruneisen_parameter": null, "slope_cm-1_per_GPa": null, "kinetic_energy_and_motion": "O 100%; stretches Mn–O symmetrically"}, {"frequency_cm-1": 721, "symmetry": "A2u", "allowed_in": "infrared", "gruneisen_parameter": null, "slope_cm-1_per_GPa": null, "kinetic_energy_and_motion": "O 64%, Mn 36%; stretches Mn–O antisymmetrically"}, {"frequency_cm-1": 724, "symmetry": "B2g", "allowed_in": "Raman", "gruneisen_parameter": null, "slope_cm-1_per_GPa": null, "kinetic_energy_and_motion": "O 65%, Mn 35%; stretches Mn–O antisymmetrically"}], "bulk_modulus_GPa": 79, "percent_change_of_axes_for_1_percent_of_volume": {"a": 0.4, "c": 0.2}}, "ground_state": {"method": "r²SCAN+U", "program": "dft", "energy_above_hull_meV_per_atom": 52, "magnetic_order": "antiferromagnetic"}, "notes_on_the_results": {"notes": ["An imaginary frequency means that in r²SCAN+U the crystal would distort along that vibration. Moving the atoms along the vibration at 93i cm⁻¹ would lower the space group to I4cm.", "No shift counts as a value, since the structure is unstable as calculated.", "Its harmonic spectrum, by frozen waves, has a mode of 104i cm⁻¹ at the zone-boundary point q = (0, 0, 1), so the crystal may distort at 0 K, and all of this is for the undistorted structure."]}, "run_times": {"this_property": ["r²SCAN+U relaxation in a fixed cell, 5 runs (18 atoms, 5×5×5 k-mesh, spin-polarised): from 16 s (1 step) to 29 s (3 steps) on 16 vCPUs (AMD EPYC), summing to 1.8 min.", "r²SCAN+U finite-difference Γ-point phonons with their ground state, 3 runs (18 atoms, 75 k-points, spin-polarised): 3.1 to 3.4 min each on 16 vCPUs (AMD EPYC), summing to 9.6 min.", "Together these used 3.0 vCPU-hours."]}}